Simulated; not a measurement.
{"formula": "K2PdAs2", "space_group": "Cmcm", "property": "Seebeck coefficient against doping and temperature", "of": {"carriers": "electrons"}, "method": {"name": "Boltzmann equation at a constant relaxation time, on HSE06's bands with spin–orbit coupling, as our own script fitted them to its levels and r²SCAN's", "program": "The DFT code and BoltzTraP2 26.3.1", "known_error": "In our tests on 16 doped crystals with gaps under 1 eV in r²SCAN, it missed 66 measured coefficients by 20 μV/K in the median, and nine in ten by under 70."}, "notes": ["BoltzTraP2 interpolated the bands from 545 k-points that symmetry leaves distinct, and misses further points near the edges by about 1 meV.", "Each mass is that of one parabolic band with as many electrons and the same conductivity or Seebeck coefficient.", "While one sign of carrier conducts, the coefficient depends on how the relaxation time changes with energy, and not on its length. The second set of values has scattering in proportion to the density of states, which in doped crystals missed measurements by more, nearly always falling short, and sometimes had the wrong sign.", "Doping only moves the Fermi level in the static crystal's bands, which is crude at 10²¹ per cm³. Phonon drag and polarons are left out, and whether the crystal can be so doped or so heated isn't calculated."], "caution": "Some of these results are doubtful; see the notes after them.", "values": {"net_doping_per_cm3": [1e+18, 1e+19, 1e+20, 1e+21], "seebeck_coefficient_microvolt_per_K": {"300 K": [-686, -488, -291, -102], "600 K": [-751, -552, -354, -159], "900 K": [-781, -590, -391, -195]}, "seebeck_coefficient_with_scattering_by_density_of_states_microvolt_per_K": {"300 K": [-656, -458, -268, -93], "600 K": [-732, -534, -336, -143], "900 K": [-768, -577, -379, -186]}, "seebeck_coefficient_by_axis_microvolt_per_K": {"a": {"300 K": [-690, -491, -294, -101], "600 K": [-749, -551, -353, -156], "900 K": [-782, -586, -387, -190]}, "b": {"300 K": [-663, -465, -271, -107], "600 K": [-769, -571, -374, -195], "900 K": [-820, -631, -433, -242]}, "c": {"300 K": [-660, -462, -268, -110], "600 K": [-754, -556, -359, -173], "900 K": [-744, -607, -410, -218]}}, "conductivity_over_relaxation_time_1e18_per_ohm_m_s": {"300 K": [0.027, 0.27, 2.7, 26], "600 K": [0.025, 0.25, 2.5, 24], "900 K": [0.023, 0.23, 2.3, 22]}, "conductivity_over_relaxation_time_by_axis_1e18_per_ohm_m_s": {"a": {"300 K": [0.07, 0.7, 7.0, 68], "600 K": [0.066, 0.66, 6.6, 63], "900 K": [0.061, 0.61, 6.1, 58]}, "b": {"300 K": [0.0036, 0.036, 0.34, 2.8], "600 K": [0.0032, 0.032, 0.32, 3.2], "900 K": [0.0035, 0.035, 0.35, 3.7]}, "c": {"300 K": [0.0067, 0.067, 0.64, 5.3], "600 K": [0.0057, 0.057, 0.56, 5.4], "900 K": [0.0058, 0.056, 0.56, 5.6]}}, "undoped_seebeck_coefficient_microvolt_per_K": {"900 K": 30}, "undoped_seebeck_coefficient_with_scattering_by_density_of_states_microvolt_per_K": {"900 K": 108}, "undoped_seebeck_coefficient_by_axis_microvolt_per_K": {"a": {"900 K": -666}, "b": {"900 K": 135}, "c": {"900 K": 824}}, "undoped_conductivity_over_relaxation_time_1e18_per_ohm_m_s": {"900 K": 0.0027}, "undoped_conductivity_over_relaxation_time_by_axis_1e18_per_ohm_m_s": {"a": {"900 K": 0.0041}, "b": {"900 K": 0.00046}, "c": {"900 K": 0.0035}}, "undoped_carriers_of_each_sign_per_cm3": {"900 K": 5.5e+16}, "fermi_level_above_the_conduction_band_bottom_eV": {"300 K": [-0.14, -0.08, -0.02, 0.07], "600 K": [-0.34, -0.22, -0.1, 0.05], "900 K": [-0.55, -0.37, -0.19, 0.02]}, "conductivity_mass_in_electron_masses": {"300 K": [1.0, 1.0, 1.1, 1.1], "600 K": [1.1, 1.1, 1.1, 1.2], "900 K": [1.2, 1.2, 1.2, 1.3]}, "seebeck_mass_in_electron_masses": {"300 K": [4.4, 4.4, 4.4, 3.7], "600 K": [3.7, 3.7, 3.6, 3.3], "900 K": [3.3, 3.3, 3.2, 3.1]}, "highest_power_factor_over_relaxation_time_1e10_W_per_m_K2_s": {"300 K": 32, "600 K": 61, "900 K": 86}, "doping_at_that_power_factor_per_cm3": {"300 K": 4e+20, "600 K": 9e+20, "900 K": 1e+21}, "seebeck_coefficient_at_that_power_factor_microvolt_per_K": {"300 K": -166, "600 K": -172, "900 K": -195}, "gap_of_these_bands_eV": 1.53}, "structure": {"cell": {"a": 6.437, "b": 14.308, "c": 5.954}, "sites": [["K", "4c", 0, 0.2046, 0.25], ["K", "4c", 0, 0.5821, 0.25], ["Pd", "4a", 0, 0, 0], ["As", "8g", 0.1871, 0.8869, 0.25]], "relaxed_in": "r²SCAN+rVV10", "starting_structure": "a calculated one from the Materials Project"}, "ground_state": {"method": "r²SCAN+rVV10", "program": "dft", "energy_above_hull_meV_per_atom": 0, "magnetic_order": "none"}, "notes_on_the_results": {"notes": ["The bands are r²SCAN's, corrected by a fit to HSE06's own levels at 50 k-points. Near the edges the fit misses a point that is left out of it by about 8 meV, on average.", "The bands have a gap of 1.53 eV, against a gap of 0.85 eV in r²SCAN with spin–orbit coupling.", "Within 0.3 eV of their bottom, the conduction bands have minima at a point near k = (0.53, 0, 0.32) (4 valleys), at the zone-boundary point k = (0.5, 0.5, 0.5) (2 valleys, 0.04 eV higher) and at a point near k = (0.45, 0.12, 0) (2 valleys, 0.16 eV higher). Here k is in the reciprocal axes of the conventional cell. Valleys with a barrier of under 15 meV between them count as one.", "The undoped values hang on the gap, and the coefficient above all on the assumption that electrons and holes have the same relaxation time. At 900 K they hold only for a perfect crystal, since a real one's defects can outnumber so few carriers. At 300 and 600 K the gap is too wide for the sums to give them.", "The values without an axis are for grains of all orientations side by side. It can conduct under 5% as well along b as it does at best, so the coefficient there is of little use.", "The highest power factor is sought among the dopings of 10¹⁷ to 10²¹ per cm³ that give the coefficient the carriers' own sign, and leave the Fermi level within 0.5 eV of the gap. At 900 K it is still rising at one of those limits.", "The remaining notes are on the crystal's structure and ground state.", "At its size, the gap in r²SCAN+rVV10 is typically 20 to 40% too narrow, by our tests, and can be under half the real one."]}, "run_times": {"this_property": ["r²SCAN single point, 2 runs (10 atoms): 6 s (36 k-points) and 15 s (160 k-points) on 4 vCPUs (AMD EPYC).", "r²SCAN single point with band energies (10 atoms, 96 k-points, bands at 98 k-points): 11 s on 16 vCPUs (AMD EPYC).", "r²SCAN single point with band energies, 2 runs (10 atoms, 96 k-points): 17 s (bands at 36 k-points) and 18 s (bands at 24 k-points) on 4 vCPUs (AMD EPYC).", "r²SCAN+SOC single point with band energies, 10 runs (10 atoms, 80 k-points): from 9 s (bands at 8 k-points) to 36 s (bands at 81 k-points) on 16 vCPUs (AMD EPYC), summing to 4.0 min.", "Gaussian-process model of a hybrid's correction to the bands, 4 runs: 2 to 3 s each on 4 vCPUs (AMD EPYC), summing to 9 s.", "HSE06+SOC single point with band energies, 4 runs (10 atoms, 3×3×3 k-mesh, light settings): from 52 s (bands at 12 k-points) to 88 s (bands at 9 k-points) on 32 vCPUs, summing to 4.7 min.", "BoltzTraP2, band interpolation and Boltzmann transport (10 atoms, 10 bands, 545 irreducible k-points): 14 s on 4 vCPUs (AMD EPYC).", "BoltzTraP2, band interpolation and search for valleys (10 atoms, 10 bands, 545 irreducible k-points): 11 s on 4 vCPUs (AMD EPYC).", "Together these used 3.7 vCPU-hours."]}}